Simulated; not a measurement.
{"reaction": "[WO₃(OH)]⁻ + H₂O₂ ⇌ [WO₂(O₂)(OH)]⁻ + H₂O", "what": "Exchange of hydroxide, oxide or water for H₂O₂, to give W(VI) with 1 × peroxide, at a net charge of −1", "ligand": {"name": "peroxide", "as_a_neutral_molecule": "H₂O₂", "SMILES_without_its_movable_protons,_and_with_its_donors_numbered": "[O-:1][O-:2]"}, "about": "An equilibrium in water at 25 °C and infinite dilution, of the sort that decides what wet etches, cleans and polishes dissolve and keep in solution. A complex here has one central atom, and is given in its lowest form found, with whatever number of bound waters that has. Ions and ligands are crossed to fill series, so many of these species would really precipitate, polymerise or react further, or form too slowly to be seen, and none of that is considered.", "series": ["Exchange of hydroxide, oxide or water for H₂O₂, to give M(VI) with 1 × peroxide, at a net charge of −1", "Exchange of hydroxide, oxide or water for L, with a charge of 0, to give W(VI) with 1 × L, at a net charge of −1", "Exchange of hydroxide, oxide or water for H₂O₂, to give W(VI) with n × peroxide, at a net charge of −1", "Exchange of hydroxide, oxide or water for H₂O₂, to give W(VI) with 1 × peroxide, at a net charge of q"], "method": {"solvent": "There are two models of the water, both inside a continuum. The fuller one gives each solute 12 explicit outer waters, beyond any that are bound to its centre. The other has no outer waters. The continuum has no hydrogen bonds, and hydrates small or highly charged ions too weakly, so without outer waters a reaction that neutralises charge is often too favourable by many powers of ten.", "structures": "The learned potential OrbMol-v2, with a cheap continuum and corrections from DFT, searched the number of bound waters, the donors, the protons' places, the shape and the conformation. The lowest forms were then relaxed in B3LYP-D4 by PySCF, in C-PCM water with SMD's radii, with def2-SVP on H to F, def2-TZVP on heavier atoms (less the main groups' f functions), and diffuse functions on N, chalcogens and halogens. They were ranked by their free energy in ωB97M-V, the main method, less 8 kJ/mol for each bound water, which is our estimate of its gain from outer waters. The lowest was given outer waters, as were any close second and any likely form with one or two more bound waters, which may last only among outer ones. The lowest of those was then taken, by that method and the potential's vibrations, or by DFT's own where those were in doubt. It's used in every method. The model with no outer waters uses the form from which that cluster was begun, which needn't be its own lowest. Except under its clusters, a species is described below as it is with no outer waters.", "outer_waters": "The learned potential searched about 250 arrangements of the outer waters on that form, and B3LYP-D4 relaxed the whole of the likeliest cluster in which the solute keeps its protons and ligands. Its vibrations are from one-sided differences of DFT's forces, less the potential's estimate of their anharmonic error. A solute X has the chemical potential of X(H₂O)₁₂, less that of (H₂O)₁₂ at a twelfth of the liquid's concentration. One minimum so stands for the liquid's many arrangements. Bound waters may come off as it relaxes, which leaves more than 12 outer ones, and those further ones are subtracted at water's own chemical potential. The solute's conformation isn't searched again among the waters, so it may keep an inner hydrogen bond that they would really open. A free ligand, or an ion with only water's ligands, usually has the mean of two or three independent searches. Any CCSD(T) value with outer waters is ωB97M-V's, plus what CCSD(T) changes in the reaction without them, in which each proton is for this counted as H₃O⁺ less H₂O. There is none if a species has another form among the waters.", "free_energies": "All methods share the terms for nuclear motion: a rigid rotor with B3LYP-D4's unscaled harmonic vibrations, from differences of its forces, with Grimme's free-rotor entropy for modes under about 100 cm⁻¹. Small imaginary wavenumbers, which waters' nearly free turns often give, count as real. The terms include the spin's multiplicity and the symmetry number, which for a complex and its clusters is that of its donors on the nearest ideal polyhedron, halved if it's chiral and its ligand isn't. A linear complex has the whole molecule's, if that is larger. Other forms, conformers and orbital degeneracy aren't counted. Solutes are at 1 mol/L, and water is the pure liquid.", "stand_ins": "So it searched again, with a closed-shell element standing in for the centre, for the forms and outer waters of [WO₃(OH)]⁻, and for the forms and outer waters of [WO₂(O₂)(OH)]⁻. DFT relaxed both results with the real element, and the second was taken if it was clearly lower or a new form.", "energies": "Final energies are single points by PySCF, in the def2-TZVPD basis with density fitting, in SMD's continuum of water at 25 °C, with SMD18's radii for Br and I and at least 2 Å for each metal. Elements past Kr have def2's scalar-relativistic core potentials, and there is no other relativity, no spin–orbit coupling and no counterpoise correction. The second continuum is C-PCM, with 1.2 times the van der Waals radii (1.32 Å for H, and at least 2.4 Å for metals) and no surface tensions. The values in a vacuum are on the same structures. There most ions with two or more negative charges don't bind their last electrons, which only the basis holds in. CCSD(T) is a composite estimate of its basis limit in a vacuum, with ωB97M-V's solvation energy added: Hartree–Fock in quadruple zeta, MP2's correlation extrapolated from triple and quadruple zeta (both by PySCF), and Psi4's DLPNO-CCSD(T) less its local MP2 in triple zeta, with its normal cut-offs, but for a tight one on pairs and looser ones on triples. The bases are jun-cc-pV(n+d)Z for H, B to F and Al to Cl, cc-pwCVnZ for the d block, and aug-cc-pwCVnZ less its highest diffuse shell for the heavier p block, with core potentials from Cu on. The d block's outer cores and the heavier p block's d shells are correlated, and other cores are frozen. On 14 small reactions of ours, the local approximation was 0.014 eV (0.6% of their mean size) from canonical CCSD(T) on average, and at most 0.04 eV (3%), and bound every complex a little too weakly. The local approximation can err more for a metal's oxo ions than for other species. On seven such reactions it was within 0.04 eV of canonical CCSD(T) for four, and off by 1.0, 2.2 and 2.3 powers of ten for the rest, the last being for HMnO₄'s pKa with no outer waters, which it puts at −2.0 against the canonical −4.3 (about 50% off).", "water": "With outer waters, a water molecule's chemical potential is the step from (H₂O)₁₂ to (H₂O)₁₃, by the means of about 16 searches of each. Without them, it's that of one molecule in the continuum, at 55.34 mol/L.", "properties": "Charges, spins and Wiberg's bond orders are of ωB97M-V's orbitals in SMD, in intrinsic atomic orbitals that are built on the free atoms' Hartree–Fock orbitals. The frontier levels are that calculation's too, where the lowest empty one is often a diffuse state, and the dipole is about the centre of mass.", "tests": "Of 464 species that were searched again with twice the starts, 13 came out over 14 kJ/mol lower with outer waters, which is 2.5 powers of ten in a constant, and 13 as much higher. The largest fall was 25 kJ/mol. Of 925 searches of outer waters on ions that had several, 1 ended over 25 kJ/mol above their middle one, or the lower of two. Such a stray is left out, but wouldn't be noticed in a complex with a ligand, which nearly always has only one. In 189 reactions with no outer waters, ωB97M-V/def2-QZVPPD was 2.9 kJ/mol from the main method on average (4.2% of their free energies' mean size). In 189 reactions with no outer waters, ωB97M-V by Psi4 was 0.9 kJ/mol from the main method on average (1.3% of their free energies' mean size).", "runs": "The runs below include those on rival forms, whose warnings needn't apply to the forms that are used."}, "results": [{"model": "with 12 outer waters", "equation": "[WO₃(OH)]⁻ + H₂O₂ ⇌ [WO₂(O₂)(OH)]⁻ + H₂O", "known_error": "We found too few measured constants of this sort to check it. As a rough guide, this is the check of our binding constants. Against 553 binding constants that were measured, or follow from measured constants, ωB97M-V's values with 12 outer waters were 2.5 powers of ten off on average (50% of their mean size), with a mean error of +1.8.", "scatter": "Independent searches of one solute's outer waters scatter by about 6 kJ/mol, which here is a standard deviation of about 1.4 in the value.", "log₁₀ K of exchange": {"ωB97M-V": 3.1, "PBE0-D3(BJ)": 3.0, "r²SCAN-D4": 4.0, "CCSD(T)": 3.7}, "agreement": "The 4 methods agree in sign, and span 1.0, or 32% of ωB97M-V's value. They share the structures and the model of the water, whose errors aren't in that spread."}, {"model": "with no outer waters", "equation": "[WO₃(OH)]⁻ + H₂O₂ ⇌ [WO₂(O₂)(OH)]⁻ + H₂O", "known_error": "We found too few measured constants of this sort to check it. As a rough guide, this is the check of our binding constants. Against 553 binding constants that were measured, or follow from measured constants, ωB97M-V's values with no outer waters were 9.3 powers of ten off on average (185% of their mean size), with a mean error of +9.3.", "log₁₀ K of exchange": {"ωB97M-V": 4.5, "PBE0-D3(BJ)": 4.3, "r²SCAN-D4": 6.0, "LC-ωPBE-D3(BJ)": 4.3, "CCSD(T)": 5.2}, "agreement": "The 5 methods agree in sign, and span 1.7, or 38% of ωB97M-V's value. They share the structures and the model of the water, whose errors aren't in that spread.", "in_another_continuum": {"ωB97M-V in C-PCM": 6.1}}], "free_energy's_parts_kJ_per_mol": {"ωB97M-V energy in a vacuum": -68.6, "ωB97M-V SMD solvation": 34.8, "B3LYP-D4 nuclear motion, with spin and symmetry": 8.0, "total with no outer waters": -25.9, "ωB97M-V change to the model with outer waters": 8.3, "total with 12 outer waters": -17.5}, "species": [{"species": "[WO₃(OH)]⁻", "spin": "singlet", "coordination_number": 4, "shape": "tetrahedral", "bonds_to_the_centre": [{"donor": "O", "B3LYP-D4_lengths_Å": [1.763, 1.764, 1.764], "ωB97M-V_bond_orders": [1.48, 1.46, 1.46]}, {"donor": "OH", "B3LYP-D4_lengths_Å": [1.92], "ωB97M-V_bond_orders": [0.77]}], "ωB97M-V_charges_e": {"W": 2.06, "O, on average": -0.88, "OH": -0.44}, "most_positive_proton": {"on": "O", "ωB97M-V_charge_e": 0.421, "B3LYP-D4_bond_length_Å": 0.972}, "ωB97M-V_levels_eV": {"highest filled": -10.281, "lowest empty": 0.87}, "ωB97M-V_dipole_D": 5.67, "ωB97M-V_SMD_solvation_energy_kJ_per_mol": -296.2, "CCSD_T1_diagnostic": 0.0234, "B3LYP-D4_zero_point_energy_kJ_per_mol": 54.7, "symmetry_number": 3, "searched": {"relaxations by the learned potential": 528, "constitutions ranked by DFT": 26, "forms that DFT began to relax": 17}, "other_forms": [{"form": "[WO₂(OH)₃]⁻", "spin": "singlet", "shape": "trigonal bipyramidal", "donors": {"O": 2, "OH": 3}, "free_energy_above_it_with_no_outer_waters_kJ_per_mol": {"ωB97M-V": 18.7, "PBE0-D3(BJ)": 23.8, "r²SCAN-D4": 16.5, "LC-ωPBE-D3(BJ)": 19.2}}, {"form": "[WO₂(OH)₃(H₂O)]⁻", "spin": "singlet", "shape": "octahedral", "donors": {"O": 2, "OH": 3, "H₂O": 1}, "free_energy_above_it_with_no_outer_waters_kJ_per_mol": {"ωB97M-V": 30.1, "PBE0-D3(BJ)": 40.4, "r²SCAN-D4": 26.9, "LC-ωPBE-D3(BJ)": 34.2}}], "forms_compared_with_outer_waters": {"about": "Each is from its own search, and as DFT left it. Their free energies are by ωB97M-V and the learned potential's vibrations, and are unsure by about 10 kJ/mol. ", "forms": [{"form": "[WO₃(OH)]⁻", "spin": "singlet", "shape": "tetrahedral", "donors": {"O": 3, "OH": 1}, "free_energy_kJ_per_mol": 0}, {"form": "[WO₂(OH)₃(H₂O)]⁻", "spin": "singlet", "shape": "octahedral", "donors": {"O": 2, "OH": 3, "H₂O": 1}, "free_energy_kJ_per_mol": 12}]}, "its_clusters_with_outer_waters": [{"hydrogen_bonds_given_to_the_outer_waters": 1, "hydrogen_bonds_taken_from_them": 6, "ωB97M-V_charge_on_them_e": -0.22, "B3LYP-D4_bonds_to_the_centre_Å": {"O": [1.767, 1.769, 1.77], "OH": [1.892]}, "ωB97M-V_chemical_potential_less_that_with_no_outer_waters_kJ_per_mol": 5.7}, {"hydrogen_bonds_given_to_the_outer_waters": 1, "hydrogen_bonds_taken_from_them": 7, "ωB97M-V_charge_on_them_e": -0.25, "B3LYP-D4_bonds_to_the_centre_Å": {"O": [1.768, 1.771, 1.773], "OH": [1.878]}, "ωB97M-V_chemical_potential_less_that_with_no_outer_waters_kJ_per_mol": -3.4}]}, {"species": "H₂O₂", "spin": "singlet", "the_ligands'_movable_protons_are_on": {"O": 2}, "most_positive_proton": {"on": "O", "ωB97M-V_charge_e": 0.427, "B3LYP-D4_bond_length_Å": 0.975}, "ωB97M-V_most_negative_donor's_charge_e": -0.43, "ωB97M-V_levels_eV": {"highest filled": -11.226, "lowest empty": 1.436}, "ωB97M-V_dipole_D": 2.77, "ωB97M-V_SMD_solvation_energy_kJ_per_mol": -37.8, "CCSD_T1_diagnostic": 0.012, "B3LYP-D4_zero_point_energy_kJ_per_mol": 68.7, "symmetry_number": 2, "searched": {"relaxations by the learned potential": 88, "constitutions ranked by DFT": 1, "forms that DFT began to relax": 1}, "its_clusters_with_outer_waters": [{"hydrogen_bonds_given_to_the_outer_waters": 2, "hydrogen_bonds_taken_from_them": 3, "ωB97M-V_charge_on_them_e": 0.06, "ωB97M-V_chemical_potential_less_that_with_no_outer_waters_kJ_per_mol": 17.4}, {"hydrogen_bonds_given_to_the_outer_waters": 2, "hydrogen_bonds_taken_from_them": 3, "ωB97M-V_charge_on_them_e": 0.05, "ωB97M-V_chemical_potential_less_that_with_no_outer_waters_kJ_per_mol": 14.0}, {"hydrogen_bonds_given_to_the_outer_waters": 2, "hydrogen_bonds_taken_from_them": 3, "ωB97M-V_charge_on_them_e": 0.04, "ωB97M-V_chemical_potential_less_that_with_no_outer_waters_kJ_per_mol": 11.1}]}, {"species": "[WO₂(O₂)(OH)]⁻", "spin": "singlet", "coordination_number": 5, "shape": "irregular, and nearest to trigonal bipyramidal", "bonds_to_the_centre": [{"donor": "O of O₂", "B3LYP-D4_lengths_Å": [1.942, 1.998], "ωB97M-V_bond_orders": [0.72, 0.57]}, {"donor": "O", "B3LYP-D4_lengths_Å": [1.75, 1.75], "ωB97M-V_bond_orders": [1.55, 1.55]}, {"donor": "OH", "B3LYP-D4_lengths_Å": [1.926], "ωB97M-V_bond_orders": [0.78]}], "ωB97M-V_charges_e": {"W": 2.09, "O₂": -1.04, "O, on average": -0.81, "OH": -0.43}, "most_positive_proton": {"on": "O", "ωB97M-V_charge_e": 0.417, "B3LYP-D4_bond_length_Å": 0.97}, "ωB97M-V_levels_eV": {"highest filled": -9.678, "lowest empty": 0.977}, "ωB97M-V_dipole_D": 3.67, "ωB97M-V_SMD_solvation_energy_kJ_per_mol": -268.4, "CCSD_T1_diagnostic": 0.0229, "B3LYP-D4_zero_point_energy_kJ_per_mol": 62.5, "symmetry_number": 1, "searched": {"relaxations by the learned potential": 792, "constitutions ranked by DFT": 99, "forms that DFT began to relax": 18}, "other_forms": [{"form": "[WO₂(O₂)(OH)(H₂O)]⁻", "spin": "singlet", "shape": "octahedral", "donors": {"O of O₂": 2, "O": 2, "OH": 1, "H₂O": 1}, "free_energy_above_it_with_no_outer_waters_kJ_per_mol": {"ωB97M-V": 19.9, "PBE0-D3(BJ)": 25.6, "r²SCAN-D4": 18.9, "LC-ωPBE-D3(BJ)": 24.1}}, {"form": "[WO(O₂)(OH)₃]⁻", "spin": "singlet", "shape": "pentagonal pyramidal", "donors": {"O of O₂": 2, "OH": 3, "O": 1}, "free_energy_above_it_with_no_outer_waters_kJ_per_mol": {"ωB97M-V": 28.4, "PBE0-D3(BJ)": 31.0, "r²SCAN-D4": 23.3, "LC-ωPBE-D3(BJ)": 28.7}}], "B3LYP-D4_harmonic_wavenumbers_cm⁻¹": "86 128 213 230 260 267 298 519 588 608 747 870 888 949 3796", "B3LYP-D4_atoms_Å": "W 0.000 0.000 0.000; O -1.661 -0.763 -0.805; O -1.756 -0.507 0.658; O 0.140 1.688 0.440; O 0.784 -0.068 -1.758; O 1.108 -0.955 0.959; H 0.247 -0.345 -2.516", "forms_compared_with_outer_waters": {"about": "Each is from its own search, and as DFT left it. Their free energies are by ωB97M-V and the learned potential's vibrations, and are unsure by about 10 kJ/mol. ", "forms": [{"form": "[WO₂(O₂)(OH)]⁻", "spin": "singlet", "shape": "trigonal bipyramidal", "donors": {"O of O₂": 2, "O": 2, "OH": 1}, "free_energy_kJ_per_mol": 0}, {"form": "[WO₂(O₂)(OH)(H₂O)]⁻", "spin": "singlet", "shape": "octahedral", "donors": {"O of O₂": 2, "O": 2, "OH": 1, "H₂O": 1}, "free_energy_kJ_per_mol": 11}]}, "its_clusters_with_outer_waters": [{"hydrogen_bonds_given_to_the_outer_waters": 1, "hydrogen_bonds_taken_from_them": 6, "ωB97M-V_charge_on_them_e": -0.18, "B3LYP-D4_bonds_to_the_centre_Å": {"O of O₂": [1.948, 1.994], "O": [1.744, 1.77], "OH": [1.893]}, "ωB97M-V_chemical_potential_less_that_with_no_outer_waters_kJ_per_mol": 14.6}], "the_first_cluster's_B3LYP-D4_atoms_Å": "W 0.000 0.000 0.000; O -0.271 -1.945 0.344; O -0.142 -1.128 1.582; O -1.194 1.258 0.354; O -0.234 -0.326 -1.849; O 1.608 0.671 0.054; H -1.062 -0.765 -2.249; O -3.833 2.704 -2.396; H -2.934 3.040 -2.148; H -3.669 2.078 -3.119; O -2.338 -1.269 -3.031; H -2.456 -0.547 -3.690; H -3.117 -1.229 -2.426; O -4.477 3.084 1.898; H -4.889 2.642 2.655; H -4.389 2.383 1.206; O -2.175 0.791 -4.881; H -1.460 1.325 -4.459; H -2.825 1.431 -5.206; O -3.944 1.237 -0.080; H -2.979 1.179 0.107; H -3.987 1.766 -0.916; O -1.179 5.462 0.319; H -1.397 4.802 1.029; H -1.933 6.072 0.303; O -1.359 3.402 -1.496; H -1.282 4.232 -0.967; H -1.267 2.684 -0.833; O -1.720 3.441 2.088; H -1.442 2.674 1.544; H -2.702 3.360 2.114; O -2.866 -3.037 0.410; H -3.419 -2.424 -0.119; H -1.968 -2.645 0.376; O -4.334 -1.223 -1.146; H -4.283 -0.326 -0.722; H -5.267 -1.367 -1.364; O -0.075 1.949 -3.459; H -0.072 1.129 -2.915; H -0.496 2.607 -2.861; O 2.479 2.368 -2.128; H 1.685 2.302 -2.696; H 2.247 1.820 -1.352"}], "run_times": ["a search by a learned potential (OrbMol-v2, with a cheap continuum), with single points by B3LYP-D4 in C-PCM water in PySCF, 4 runs (3 to 16 atoms): 18 to 107 s each on 8 vCPUs (AMD EPYC, Intel Xeon).", "relaxation of the likeliest forms by B3LYP-D4 in C-PCM water, in PySCF, 4 runs (3 to 10 atoms): 17 to 151 s each on 4 vCPUs (AMD EPYC).", "a search by a learned potential (OrbMol-v2, with a cheap continuum), with single points and forces by B3LYP-D4 in C-PCM water in PySCF, 3 runs (15 to 16 atoms): 165 to 307 s each on 8 vCPUs (Intel Xeon).", "relaxation of the likeliest forms by B3LYP-D4 in C-PCM water, in PySCF, 6 runs (12 to 13 atoms): 122 to 191 s each on 8 vCPUs (AMD EPYC, Intel Xeon).", "a search by a learned potential (OrbMol-v2, with a cheap continuum and a closed-shell stand-in for the centre), with single points by B3LYP-D4 in C-PCM water in PySCF, 2 runs (15 to 16 atoms): 76 to 109 s each on 8 vCPUs (AMD EPYC).", "a search by a learned potential (OrbMol-v2, with a cheap continuum and a closed-shell stand-in for the centre), with single points and forces by B3LYP-D4 in C-PCM water in PySCF, 3 runs (15 to 16 atoms): 173 to 420 s each on 8 vCPUs (AMD EPYC, Intel Xeon).", "vibrations by B3LYP-D4 in C-PCM water, in PySCF, 8 runs (3 to 12 atoms): 5 to 345 s each on 4 vCPUs (AMD EPYC).", "def2-TZVPD single points in PySCF, in four functionals in SMD water, and in ωB97M-V also in C-PCM and a vacuum, 13 runs (3 to 13 atoms): 11 to 483 s each on 4 vCPUs (AMD EPYC, Intel Xeon).", "a search for forms with more bound waters by a learned potential (OrbMol-v2, with a cheap continuum), with single points by B3LYP-D4 in C-PCM water in PySCF, 2 runs (13 to 15 atoms): 35 to 39 s each on 8 vCPUs (AMD EPYC, Intel Xeon).", "a search of outer waters by a learned potential (OrbMol-v2, with a cheap continuum), 9 runs (40 to 48 atoms): 516 to 1,114 s each on 32 vCPUs (AMD EPYC, Intel Xeon).", "relaxation with outer waters by B3LYP-D4 in C-PCM water, in PySCF, 15 runs (40 to 48 atoms): 251 to 1,869 s each on 16 vCPUs (AMD EPYC, Intel Xeon).", "a search of outer waters by a learned potential (OrbMol-v2, with a cheap continuum), with a closed-shell stand-in for the centre, 6 runs (42 to 48 atoms): 504 to 1,258 s each on 32 vCPUs (AMD EPYC, Intel Xeon).", "def2-TZVPD single points in PySCF, in three functionals in SMD water, 6 runs (42 to 48 atoms): 573 to 1,186 s each on 16 vCPUs (AMD EPYC, Intel Xeon).", "vibrations with outer waters by B3LYP-D4 in C-PCM water, in PySCF, 6 runs (40 to 43 atoms): 796 to 2,677 s each on 32 vCPUs (AMD EPYC, Intel Xeon).", "def2-TZVPD single points in PySCF, in three functionals in SMD water, 3 runs (40 atoms): 822 to 1,223 s each on 8 vCPUs (AMD EPYC)."]}